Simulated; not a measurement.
{"formula": "Sm2Mo3O12", "space_group": "C2/c", "property": "orbital make-up of the electronic states", "method": {"name": "r²SCAN, with Löwdin's projections of the states", "program": "our DFT code", "known_error": "In our tests on 61 crystals, our DFT code and VASP agreed within 0.05 eV on a centre and 1 point on a share nine times in ten, but another choice of orbitals often changes a share by 10 to 60% of itself, and typically moves a centre by 0.1 eV, or by 0.3 for an early metal's d and 0.7 for a metal's p."}, "notes": ["Our DFT code projects the states on free atoms' orbitals, made orthogonal by Löwdin's method, and our own script averages over energy, so counts and shares are approximate.", "A shell's centre is the mean energy of the middle 80% of its filled states, over all its element's atoms, and its marks are the means around their 10% and 90% points. Its count includes its share of the bonds, so a formally empty shell has one too.", "What a shell has below the lowest energy that is counted, as in the 2s bands of N, O and F, is left out, so its count can be short.", "Energies are from the valence-band top, and states are counted down to −12 eV. A shell may have gaps between its marks, so its centre is a mean and needn't be a level. Weight in a distant band can pull a mark far out, and the centre too.", "The shares of the highest filled and the lowest empty state are means over any states that are degenerate with them. Those within 0.3 eV can differ, since a flatter band nearby can outweigh that state.", "The rest of the states lies in shells that aren't named, such as most elements' outer s, or in no orbital, as between the atoms. Most metals' empty p shells aren't projected on, so their neighbours' counts and shares take in part of that weight.", "The d shell of Sm is wide enough to take in part of the neighbours' states, so its weight in the filled states can be too high.", "The remaining notes are on the crystal's structure and ground state.", "Sm is calculated as trivalent, with its 4f electrons held in the core, so their moment and levels are left out. Its PAW file is pslibrary's, regenerated with an added f projector that was set by agreement with VASP.", "Sm's empty 4f level may really lie below the conduction band, and narrow the gap.", "The gap in r²SCAN is usually too narrow, unless a real 4f level lies inside it."], "caution": "The crystal's structure or ground state is in some doubt; see the notes after the results.", "structure": {"cell": {"a": 7.562, "b": 11.47, "c": 11.587, "beta": 108.93}, "sites": [["Sm", "8f", 0.1665, 0.1233, 0.0911], ["Mo", "4e", 0, 0.8709, 0.25], ["Mo", "8f", 0.1498, 0.3874, 0.5631], ["O", "8f", 0.0434, 0.4622, 0.9102], ["O", "8f", 0.0536, 0.2835, 0.4507], ["O", "8f", 0.1257, 0.2078, 0.8872], ["O", "8f", 0.1425, 0.0439, 0.4565], ["O", "8f", 0.167, 0.0408, 0.7193], ["O", "8f", 0.2415, 0.3123, 0.7026]], "relaxed_in": "r²SCAN", "starting_structure": "a calculated one from the Materials Project"}, "values": {"filled_shells": {"Sm 5d": {"electrons_per_atom": 1.1, "centre_eV": -2.86, "lower_mark_eV": -4.5, "upper_mark_eV": -0.9}, "Mo 4d": {"electrons_per_atom": 3.4, "centre_eV": -3.77, "lower_mark_eV": -4.6, "upper_mark_eV": -2.5}, "O 2p": {"electrons_per_atom": 4.7, "centre_eV": -1.99, "lower_mark_eV": -4.2, "upper_mark_eV": -0.3}}, "shares_within_0.3_eV_of_the_valence_band_top_percent": {"O 2p": 97, "Sm 5d": 1, "Mo 4d": 1, "the rest": 2}, "shares_within_0.3_eV_of_the_conduction_band_bottom_percent": {"Mo 4d": 58, "O 2p": 27, "Sm 5d": 9, "the rest": 5}, "shares_of_the_highest_filled_state_percent": {"O 2p": 97, "Sm 5d": 1, "the rest": 2}, "shares_of_the_lowest_empty_state_percent": {"Mo 4d": 59, "O 2p": 23, "Sm 5d": 14, "the rest": 4}}, "ground_state": {"method": "r²SCAN", "program": "our DFT code", "energy_above_hull_meV_per_atom": 0, "magnetic_order_without_4f_moments": "none"}, "notes_on_the_results": {"notes": ["The remaining notes are on the crystal's structure and ground state.", "Learned potentials relaxed some other structures of this formula and put them higher, and DFT didn't calculate them, so one may still be lower."]}, "run_times": {"this_property": ["Our DFT code, r²SCAN single point with density of states (34 atoms, 48 k-points, 405-point k-mesh for the density of states): 71 s on 16 vCPUs (AMD EPYC)."]}}